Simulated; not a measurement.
{"formula": "La2CoIr3P4", "space_group": "P-4m2", "property": "Bader charges", "method": {"name": "r²SCAN, with Bader's analysis of the density", "program": "our DFT code", "known_error": "In our tests on over 100 crystals, our DFT code's and VASP's mean charges of an element differed by 0.01 e in the median, and by about 0.3 e at most, in perchlorates, where our DFT code's match a calculation with all the electrons."}, "notes": ["Sites are numbered by element in the order of the structure's list, and are given only where an element's atoms differ by 0.05 e or more.", "A Bader charge is not an oxidation state: in a salt it's usually smaller, and in an alloy it also counts how the atoms share the space.", "Our own script averages the atoms' charges, and gives any maximum of the density on a bond between two like atoms of a non-metal or metalloid to those atoms.", "Electrons between the atoms, as in an electride, count as an atom's unless the density has a maximum there.", "The values leave out spin–orbit coupling.", "The remaining notes are on the crystal's structure and ground state.", "r²SCAN puts the magnetic metals Cr, Fe and Co too low in energy beside many of their compounds, so one that has been made can seem unstable, most of all where that element is among its competing phases.", "r²SCAN can give a metal moments that are too large, or that the real one lacks, and can choose the wrong order."], "values": {"mean_charges_e": {"La": 1.59, "Co": 0.22, "Ir": -0.67, "P": -0.35}, "charges_of_unlike_sites_e": {"P1": -0.16, "P2": -0.16, "P3": -0.54}, "mean_basin_volumes_Å3": {"La": 19.1, "Co": 12.6, "Ir": 19.0, "P": 15.1}}, "structure": {"cell": {"a": 4.217, "c": 9.464}, "sites": [["La", "2g", 0, 0.5, 0.2545], ["Co", "1a", 0, 0, 0], ["Ir", "1b", 0.5, 0.5, 0], ["Ir", "2g", 0, 0.5, 0.6116], ["P", "1c", 0.5, 0.5, 0.5], ["P", "1d", 0, 0, 0.5], ["P", "2g", 0, 0.5, 0.8728]], "relaxed_in": "r²SCAN", "starting_structure": "a calculated one from the Alexandria database"}, "ground_state": {"method": "r²SCAN", "program": "our DFT code", "energy_above_hull_meV_per_atom": 29, "magnetic_order": "antiferromagnetic"}, "run_times": {"this_property": ["Our DFT code, r²SCAN single point with Bader charges (20 atoms, 288 k-points, spin-polarised): 78 s on 16 vCPUs (AMD EPYC)."]}}